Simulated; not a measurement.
{"formula": "Fr2RuF6", "space_group": "P-3m1", "property": "electric field gradients and quadrupole couplings", "method": {"name": "r²SCAN", "program": "dft", "known_error": "In our tests on 74 crystals, none a known magnet or with a U, 83 quadrupole couplings lay typically 10% from the measured ones, but small ones can be far off, and in four salts with nearly degenerate d orbitals Fe's Mössbauer splittings were mostly 1.6 to 3 times too large."}, "notes": ["The gradients are for atoms at rest. Vzz is the tensor's principal value of largest size. A coupling is the size of eQVzz/h, for the isotope's tabulated quadrupole moment Q (Stone, IAEA, INDC(NDS)-0833, 2021).", "We haven't compared a gradient at Fr with measurement, so the known error doesn't cover it.", "The values leave out spin–orbit coupling.", "The remaining notes are on the crystal's structure and ground state.", "Rough estimates, from structures that learned potentials relaxed, put some other structures of this formula higher, and DFT didn't calculate them.", "Nearly all the compounds of Fr from which the hull is built are copies of like elements' compounds, so a missing competing phase is likelier than usual.", "The magnetic orders were compared without spin–orbit coupling, which is strong on Ru, and can change which is lowest.", "r²SCAN can choose the wrong magnetic order, or give one to a crystal that really has none."], "caution": "The crystal's structure or ground state is in some doubt; see the notes after the results.", "values": {"sites": {"Fr": {"Vzz_1e21_V_per_m2": 6.71, "asymmetry": 0.54}, "Ru": {"Vzz_1e21_V_per_m2": 25.1, "asymmetry": 0.09, "Vzz_axis": "at 45° to its shortest bond (to F)", "isotope": "101Ru", "quadrupole_coupling_size_MHz": 280, "highest_NQR_line_MHz": 83.8}, "F": {"Vzz_1e21_V_per_m2": 13.8, "asymmetry": 0.33}}}, "structure": {"cell": {"a": 6.352, "c": 5.099}, "sites": [["Fr", "2d", "1/3", "2/3", 0.2948], ["Ru", "1a", 0, 0, 0], ["F", "6i", 0.1453, 0.8547, 0.7872]], "relaxed_in": "r²SCAN", "starting_structure": "a guess, made by putting other elements into another crystal's structure, with its cell estimated from like compounds, by learned potentials and a fit to DFT's volumes"}, "ground_state": {"method": "r²SCAN", "program": "dft", "energy_above_hull_meV_per_atom": 0, "magnetic_order": "antiferromagnetic", "kind_of_order_is_decided_in_this_method": false}, "notes_on_the_results": {"notes": ["By Löwdin's projections, Ru's d orbitals hold 5.86 electrons, and dxy + dx²−y² − (dxz + dyz)/2 − dz² is +0.68, with z along the axis of Vzz. These counts move charge from anions to cations, so they compare only between sites with like neighbours, and to about 0.03 electron. A positive imbalance makes Vzz more positive, but uneven p orbitals, which aren't counted, often outweigh it.", "The gradients are those of the magnetic state, whose order, uneven filling of the orbitals or slight distortion can give a site a gradient or an asymmetry that the structure's symmetry forbids. Where it makes a site's atoms differ, the largest is given. Vzz runs from +13.0 to +13.8 at F. An NQR line leaves out the hyperfine field of that order, which would split it.", "The remaining notes are on the crystal's structure and ground state.", "The magnetic order is undecided, since the lowest states are too close to rank with confidence.", "A distortion to a lower symmetry strains the crystal by up to 0.9% and shifts atoms by up to 0.05 Å, which is averaged out in the structure that is given.", "Without a U, the gap in r²SCAN of a compound with moments on an open d shell can be several times too narrow."]}, "run_times": {"this_property": ["r²SCAN single point with electric field gradients (18 atoms, 120 k-points, spin-polarised): 13 s on 16 vCPUs (AMD EPYC).", "r²SCAN single point (18 atoms, 120 k-points, spin-polarised): 14 s on 16 vCPUs (AMD EPYC).", "Together these used 7.2 vCPU-minutes."]}}